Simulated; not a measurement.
{"formula": "Lu2Ge2O7", "space_group": "P-1", "property": "point defect", "of": {"defect": "interstitial H"}, "method": {"name": "HSE06 supercell at one k-point, with the atoms held where r²SCAN left them after a search in PBEsol, and corrected for its size", "program": "VASP 6.6.1, with our DFT code for the band gap and the permittivities, and pydefect 0.10.1 for the correction", "known_error": "Hydrogen's levels were 0.09 eV from measured ones on average in eight semiconductors, though in wide gaps it came out deep where a shallow state is also seen."}, "notes": ["Charges from +1 to −1 were calculated, in a supercell of 88 atoms whose images lie 9.9 Å apart. There, at one mean-value k-point, away from Γ, VASP relaxed eleven defect structures with PBEsol, and then, with r²SCAN, the best at each charge that the defect held. A relaxation stops, often at its first step in the second functional, once it is predicted to gain under 4 meV more in the first or 8 meV in the second, and that gain is counted. One that runs out of steps may have up to 50 meV left. The size correction (after Kumagai and Oba) uses a static permittivity of 11.0 to 14.9 by axis.", "Only its likeliest places were calculated, so a lower one may have been missed. Only the nearest neighbours are listed, so longer bonds may be left out.", "The remaining notes are on the crystal's structure and ground state.", "The gap in r²SCAN is typically 20 to 30% too narrow, by our tests."], "caution": "Some of these results are doubtful; see the notes after them.", "values": {"host_band_gap_eV": 5.3, "stable_charges": [1, -1], "transition_levels": [{"charges": "+1/-1", "above_valence_band_eV": 3.81, "below_conduction_band_eV": 1.49}]}, "structure": {"cell": {"a": 6.583, "b": 6.795, "c": 6.824, "alpha": 83.87, "beta": 63.16, "gamma": 82.19}, "sites": [["Lu", "2i", 0.2313, 0.4462, 0.2434], ["Lu", "2i", 0.2447, 0.8444, 0.8366], ["Ge", "2i", 0.2302, 0.9387, 0.3514], ["Ge", "2i", 0.298, 0.3336, 0.7299], ["O", "2i", 0.0385, 0.9008, 0.6403], ["O", "2i", 0.1369, 0.1613, 0.9271], ["O", "2i", 0.1435, 0.4632, 0.5959], ["O", "2i", 0.2555, 0.7657, 0.1692], ["O", "2i", 0.3516, 0.5114, 0.87], ["O", "2i", 0.3921, 0.1442, 0.2453], ["O", "2i", 0.4481, 0.7937, 0.4518]], "relaxed_in": "r²SCAN", "starting_structure": "a calculated one from the Open Quantum Materials Database"}, "ground_state": {"method": "r²SCAN", "program": "our DFT code", "energy_above_hull_meV_per_atom": 46, "magnetic_order": "none"}, "notes_on_the_results": {"notes": ["VASP then ran HSE06 on four of the defect's structures and on the perfect cell, with the atoms held. Those are the states that were stable in r²SCAN or might become so, and the hybrid hasn't tested any other charge. The valence-band top is the perfect cell's highest level, moved by r²SCAN's step from its k-point to the true top, and the gap of 5.3 eV is HSE06's by our DFT code.", "As the Fermi level rises through the gap, the defect's charge goes from +1 to −1. (+1/−1) lies 3.81 eV above the valence-band top and 1.49 eV below the conduction-band bottom. It takes more than one electron at once (negative U), and there the charge 0 lies 1.46 eV higher by a hydrogen-like estimate.", "Counting from the valence-band top, the study from r²SCAN's energies, in the same gap, has (+1/−1) at 3.64 eV.", "At a charge of +1, it has 1 O at 1.00 Å. At a charge of −1, it has 1 Ge at 1.61 Å and 1 Lu at 2.12 Å, and one O atom has moved 1.9 Å away from it.", "HSE06 often makes so wide a gap too narrow, by a few tenths of an eV or, in the widest, by over 2 eV, so levels may lie further from one edge or both than is given, and one just inside the true gap may be missed.", "The remaining notes are on the crystal's structure and ground state.", "The crystal's relaxation began in space group P1 with 22 atoms in the primitive cell, and ended within 0.03 Å of the higher symmetry of space group P-1.", "The crystal lies 46 meV per atom above another structure of this formula, one built by analogy with a form of Ho₂Ge₂O₇, in space group Fd-3m.", "Another structure of this formula, a measured one (COD 1563634) in space group P4_12_12, lies 28 meV per atom below the crystal."]}, "run_times": {"this_property": ["Our DFT code, r²SCAN single point (22 atoms, 36 k-points): 20 s on 4 vCPUs (AMD EPYC).", "Our DFT code, r²SCAN single point (22 atoms, 180 k-points): 25 s on 16 vCPUs (AMD EPYC).", "Our DFT code, HSE06 single point with band energies (22 atoms, 3×3×3 k-mesh, bands at 1 k-point): 1.9 min on 16 vCPUs (AMD EPYC).", "Our DFT code, r²SCAN single point with band energies (22 atoms, 80 k-points, bands at 4 k-points): 16 s on 16 vCPUs (AMD EPYC).", "Our DFT code, r²SCAN DFPT Γ-point phonons, permittivity and Born charges with their ground state (22 atoms, 36 k-points, further k-points of its own for the field's response): 54 s on 16 vCPUs (AMD EPYC).", "pydefect, finite-size charge corrections, 17 runs: 2 to 3 s each on 4 vCPUs, summing to 36 s.", "Its runs, timed or not, include those on the perfect crystal, and the semilocal search for the defect's structures."]}}